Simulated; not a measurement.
{"material": "amorphous LaScO₃ on Si", "family": "amorphous insulators on silicon, germanium and other cubic channels", "design": {"channel": "Si", "host": "La", "guest": "Sc", "share": 0.5, "nitrogen": 0}, "what": "one periodic stack of amorphous LaScO₃ and Si(001), with two interfaces", "formula": "La22Sc22O82Si88", "method": "A stack is periodic, with two abrupt interfaces on Si(001), and has no native oxide, interlayer, hydrogen or fixed charge. The insulator has just enough extra anions to take the electrons of the faces' cut bonds. The insulator was melted and quenched between the faces by the learned potential PET-MAD, with every mass set to 25 u, under restraints that keep the channel whole, its back bonds free of anions, the anions apart and the film unpolarised. Then r²SCAN relaxed it for up to about eight steps at one k-point, with the channel's inner planes held, and lined up the two sides by the potentials at their atoms. The insulator's edges are medians over 6 cells of the glass alone, which PET-MAD quenched and r²SCAN relaxed. They are from PBE0 with 1/ε∞ of exact exchange, in one snapshot of PET-MAD's zero-point and 300 K vibrations. The channel's edges are HSE06's at r²SCAN's lattice, with the valence edge raised as spin–orbit coupling raises r²SCAN's. The code is our DFT code, but for the channel's lattice and spin–orbit shift and the glass's ε∞, which are VASP's.", "check_against_measurements": {"summary": "This method failed its check, against internal photoemission from one group on 12 channels and photoemission from seven groups on silicon. Between channels, a change in the insulator's conduction edge over the channel's valence edge was 0.68 eV off (root mean square), where 0.5 was allowed and predicting no change gives 0.70. A change of insulator was 0.69 eV off for electrons, against 0.64, and 0.87 for holes, against 0.92. Without silica, both were about twice as far off as predicting no change. Against internal photoemission, the conduction edges of insulators other than silica lay 0.5 eV too low on silicon, on average, and 0.5 eV too high on germanium. Barriers for holes were 0.7 eV too high on average, and Al₂O₃'s and HfO₂'s on silicon 0.9 to 2.3 eV too high. Nine of the alloy channels weren't compared, SiGe among them. The channel's gap, which the barrier for electrons subtracts, is unchecked, as are the density, the permittivity and the bonds.", "properties": {}}, "caveats": ["The potential feels no long-range field, and it sets where the ions near the interface end up, and so the interface's dipole. Melting eight pairs again in r²SCAN moved their mean barriers by up to 0.7 eV, and the standard errors leave that out.", "A stack has a gap if r²SCAN gives it over 0.3 eV at its one k-point. The others are averaged in, and the mean is unsound if they are the majority.", "By our own rule, a cell is partly crystallised if its cations' strongest Bragg peak is over half a perfect crystal's. Glassy ones have 0.15 to 0.4 of it, and some lie between.", "The hybrid's gaps of these glasses can miss those of real films by about 2 eV either way. Silica's is 9.9 eV against a measured 8.9 (Afanas'ev and Stesmans, 2000)."], "against_photoemission": "In this design's mean, the insulator's conduction edge over the channel's valence edge is 0.22 eV below one group's measured value, and the barrier for holes is within 0.1 eV of what follows from that group's gap of the insulator.", "this_stack": {"electron_barrier_ev": 1.916, "hole_barrier_ev": 2.424, "r2scan_gap_at_one_k_point_ev": 1.269}, "mean_of_all_stacks": {"electron_barrier_ev": 1.762, "hole_barrier_ev": 2.578, "percent_with_a_gap": 100.0}, "partly_crystallised": false, "strongest_bragg_peak_of_the_cations": 0.275, "mean_atom_of_the_channel_faces": {"bonds_to_insulator_anions": 2.0, "bonds_to_insulator_cations": 0.0, "bonds_along_the_face": 0.0, "share_with_under_four_bonds": 0.0}, "largest_force_left_ev_angstrom": 0.033, "quench_ps": 14.7, "structure_from_learned_potential": {"lattice_angstrom": [[10.88, 0.0, 0.0], [0.0, 10.88, 0.0], [0.0, 0.0, 31.148]], "sites_fractional": [["Si", 0.9691, 0.9878, 0.4378], ["Si", 0.256, 0.2848, 0.4401], ["Si", 0.019, 0.518, 0.4301], ["Si", 0.2376, 0.7146, 0.4381], ["Si", 0.5217, 0.0085, 0.4413], ["Si", 0.7342, 0.2146, 0.437], ["Si", 0.4748, 0.4804, 0.4362], ["Si", 0.7589, 0.7811, 0.4377], ["Si", 0.1273, 0.377, 0.3885], ["Si", 0.3707, 0.126, 0.4017], ["Si", 0.1247, 0.873, 0.4002], ["Si", 0.3744, 0.6198, 0.3902], ["Si", 0.6254, 0.3694, 0.3972], ["Si", 0.8713, 0.1199, 0.3892], ["Si", 0.6211, 0.8783, 0.3915], ["Si", 0.8724, 0.6366, 0.3945], ["Si", 0.9986, 0.249, 0.3484], ["Si", 0.2494, 0.0003, 0.3543], ["Si", 0.0028, 0.7547, 0.3507], ["Si", 0.2509, 0.5, 0.3462], ["Si", 0.4966, 0.2463, 0.3525], ["Si", 0.7463, 0.9976, 0.347], ["Si", 0.4994, 0.7496, 0.3491], ["Si", 0.7493, 0.5003, 0.3521], ["Si", 0.125, 0.125, 0.3056], ["Si", 0.375, 0.375, 0.3056], ["Si", 0.125, 0.625, 0.3056], ["Si", 0.375, 0.875, 0.3056], ["Si", 0.625, 0.125, 0.3056], ["Si", 0.875, 0.375, 0.3056], ["Si", 0.625, 0.625, 0.3056], ["Si", 0.875, 0.875, 0.3056], ["Si", 0.0, 0.0, 0.262], ["Si", 0.25, 0.25, 0.262], ["Si", 0.0, 0.5, 0.262], ["Si", 0.25, 0.75, 0.262], ["Si", 0.5, 0.0, 0.262], ["Si", 0.75, 0.25, 0.262], ["Si", 0.5, 0.5, 0.262], ["Si", 0.75, 0.75, 0.262], ["Si", 0.125, 0.375, 0.2183], ["Si", 0.375, 0.125, 0.2183], ["Si", 0.125, 0.875, 0.2183], ["Si", 0.375, 0.625, 0.2183], ["Si", 0.625, 0.375, 0.2183], ["Si", 0.875, 0.125, 0.2183], ["Si", 0.625, 0.875, 0.2183], ["Si", 0.875, 0.625, 0.2183], ["Si", 0.0, 0.25, 0.1746], ["Si", 0.25, 0.0, 0.1746], ["Si", 0.0, 0.75, 0.1746], ["Si", 0.25, 0.5, 0.1746], ["Si", 0.5, 0.25, 0.1746], ["Si", 0.75, 0.0, 0.1746], ["Si", 0.5, 0.75, 0.1746], ["Si", 0.75, 0.5, 0.1746], ["Si", 0.125, 0.125, 0.131], ["Si", 0.375, 0.375, 0.131], ["Si", 0.125, 0.625, 0.131], ["Si", 0.375, 0.875, 0.131], ["Si", 0.625, 0.125, 0.131], ["Si", 0.875, 0.375, 0.131], ["Si", 0.625, 0.625, 0.131], ["Si", 0.875, 0.875, 0.131], ["Si", 0.0024, 0.9968, 0.0847], ["Si", 0.2575, 0.2471, 0.0876], ["Si", 0.0005, 0.4991, 0.0871], ["Si", 0.2536, 0.7484, 0.0862], ["Si", 0.5043, 0.9957, 0.0859], ["Si", 0.7594, 0.2439, 0.0872], ["Si", 0.4979, 0.4969, 0.0882], ["Si", 0.7575, 0.7482, 0.0867], ["Si", 0.1339, 0.3764, 0.0459], ["Si", 0.3857, 0.1277, 0.042], ["Si", 0.1273, 0.8667, 0.0404], ["Si", 0.3794, 0.6211, 0.0424], ["Si", 0.6282, 0.37, 0.0484], ["Si", 0.8874, 0.129, 0.0384], ["Si", 0.6359, 0.8715, 0.042], ["Si", 0.8858, 0.6283, 0.0414], ["Si", 0.0456, 0.2417, 0.997], ["Si", 0.2436, 0.0114, 0.0022], ["Si", 0.0297, 0.7237, 0.9913], ["Si", 0.2354, 0.511, 0.9996], ["Si", 0.5416, 0.2326, 0.999], ["Si", 0.7443, 0.0132, 0.9973], ["Si", 0.5358, 0.7163, 0.0016], ["Si", 0.7384, 0.5074, 0.0075], ["La", 0.3143, 0.2143, 0.9264], ["La", 0.2304, 0.5329, 0.5251], ["O", 0.2955, 0.3325, 0.5902], ["O", 0.5243, 0.5437, 0.4801], ["O", 0.3214, 0.3186, 0.8619], ["O", 0.4026, 0.9779, 0.5938], ["O", 0.0197, 0.156, 0.8043], ["O", 0.4402, 0.7443, 0.6773], ["O", 0.4833, 0.7581, 0.9555], ["O", 0.6016, 0.9838, 0.7658], ["La", 0.5415, 0.9355, 0.6887], ["Sc", 0.4447, 0.9046, 0.9171], ["O", 0.0666, 0.6512, 0.8092], ["Sc", 0.1931, 0.2081, 0.8315], ["O", 0.4755, 0.2533, 0.7383], ["O", 0.6653, 0.1161, 0.6919], ["Sc", 0.9309, 0.6272, 0.767], ["O", 0.289, 0.4417, 0.9577], ["O", 0.8088, 0.2453, 0.4812], ["O", 0.4817, 0.4482, 0.6698], ["O", 0.1297, 0.6082, 0.4524], ["La", 0.2542, 0.7734, 0.7266], ["O", 0.957, 0.9001, 0.8631], ["O", 0.0785, 0.3624, 0.8479], ["O", 0.7345, 0.3337, 0.6603], ["O", 0.9737, 0.4821, 0.6373], ["O", 0.1324, 0.0677, 0.7349], ["Sc", 0.9746, 0.5917, 0.5845], ["O", 0.215, 0.3047, 0.7635], ["O", 0.6365, 0.6078, 0.9871], ["O", 0.4894, 0.9357, 0.4861], ["La", 0.0615, 0.9087, 0.5908], ["O", 0.192, 0.5717, 0.8857], ["O", 0.8936, 0.4933, 0.884], ["O", 0.4054, 0.6108, 0.5581], ["O", 0.1406, 0.1205, 0.986], ["O", 0.1701, 0.1014, 0.8824], ["La", 0.5053, 0.4212, 0.5925], ["O", 0.4489, 0.078, 0.8927], ["O", 0.6189, 0.9071, 0.8811], ["Sc", 0.8588, 0.8685, 0.6813], ["Sc", 0.3462, 0.1521, 0.6134], ["O", 0.6321, 0.11, 0.4527], ["O", 0.3262, 0.5714, 0.746], ["O", 0.3023, 0.1642, 0.6747], ["O", 0.7918, 0.7056, 0.807], ["Sc", 0.8353, 0.0686, 0.5217], ["O", 0.72, 0.9133, 0.6346], ["O", 0.9943, 0.0721, 0.48], ["La", 0.4076, 0.5792, 0.9077], ["O", 0.2183, 0.8547, 0.8014], ["O", 0.4361, 0.537, 0.8382], ["O", 0.9511, 0.4413, 0.4678], ["Sc", 0.7636, 0.7998, 0.5843], ["O", 0.7901, 0.4285, 0.968], ["O", 0.8199, 0.6364, 0.5567], ["Sc", 0.325, 0.1362, 0.7412], ["O", 0.6632, 0.4012, 0.5512], ["Sc", 0.7295, 0.1185, 0.7534], ["La", 0.0216, 0.9481, 0.7891], ["La", 0.3269, 0.7474, 0.6166], ["O", 0.1611, 0.1003, 0.6052], ["O", 0.7905, 0.9705, 0.9498], ["La", 0.4274, 0.9275, 0.8127], ["O", 0.3625, 0.3888, 0.4534], ["O", 0.1342, 0.6858, 0.5697], ["O", 0.0439, 0.4949, 0.7294], ["La", 0.7619, 0.1349, 0.6235], ["O", 0.1748, 0.2774, 0.4838], ["O", 0.3722, 0.9538, 0.7344], ["Sc", 0.5329, 0.9741, 0.55], ["Sc", 0.7311, 0.4715, 0.9096], ["O", 0.9256, 0.7451, 0.6305], ["O", 0.8436, 0.9683, 0.7467], ["O", 0.6425, 0.6213, 0.8876], ["O", 0.6861, 0.1837, 0.8118], ["O", 0.5475, 0.7399, 0.7812], ["Sc", 0.0161, 0.6222, 0.6788], ["La", 0.1408, 0.7711, 0.8695], ["O", 0.5115, 0.2849, 0.9518], ["Sc", 0.1298, 0.0623, 0.6709], ["La", 0.0775, 0.2992, 0.6049], ["La", 0.588, 0.595, 0.7168], ["O", 0.524, 0.2142, 0.6227], ["O", 0.6832, 0.7225, 0.4773], ["La", 0.7487, 0.504, 0.5024], ["O", 0.933, 0.1908, 0.5559], ["O", 0.585, 0.8009, 0.5576], ["La", 0.6542, 0.1355, 0.8986], ["O", 0.0405, 0.2963, 0.9482], ["O", 0.6988, 0.791, 0.7094], ["Sc", 0.5645, 0.2782, 0.6827], ["O", 0.041, 0.4404, 0.5478], ["O", 0.8576, 0.8904, 0.4539], ["O", 0.3046, 0.9694, 0.9574], ["O", 0.6244, 0.4766, 0.7798], ["Sc", 0.7091, 0.838, 0.7703], ["O", 0.0435, 0.2557, 0.6789], ["O", 0.8188, 0.5601, 0.7137], ["O", 0.1888, 0.884, 0.6552], ["Sc", 0.0483, 0.2357, 0.7447], ["La", 0.8603, 0.3086, 0.8293], ["Sc", 0.4988, 0.7167, 0.5067], ["La", 0.2686, 0.4334, 0.6982], ["Sc", 0.0595, 0.4449, 0.9033], ["O", 0.9522, 0.0077, 0.6509], ["La", 0.7852, 0.7923, 0.8943], ["O", 0.6786, 0.077, 0.5548], ["O", 0.6363, 0.1172, 0.985], ["O", 0.9898, 0.7768, 0.9448], ["Sc", 0.8763, 0.3953, 0.6941], ["Sc", 0.6036, 0.6095, 0.8216], ["O", 0.347, 0.1231, 0.8048], ["La", 0.9943, 0.0567, 0.9168], ["O", 0.9916, 0.7623, 0.7243], ["O", 0.657, 0.3486, 0.8727], ["O", 0.3164, 0.7231, 0.4827], ["O", 0.877, 0.9154, 0.5551], ["La", 0.5044, 0.313, 0.8127], ["O", 0.1977, 0.6209, 0.666], ["O", 0.1296, 0.6102, 0.9816], ["O", 0.8618, 0.2743, 0.7467], ["La", 0.2238, 0.5018, 0.8105], ["O", 0.8591, 0.1755, 0.8861], ["O", 0.3572, 0.7935, 0.8787], ["Sc", 0.9957, 0.2817, 0.5008]]}, "structure_after_r2scan": {"lattice_angstrom": [[10.88, 0.0, 0.0], [0.0, 10.88, 0.0], [0.0, 0.0, 31.148]], "sites_fractional": [["Si", 0.9617, 0.99, 0.4385], ["Si", 0.2491, 0.2878, 0.4396], ["Si", 0.0138, 0.5201, 0.4294], ["Si", 0.2319, 0.717, 0.4373], ["Si", 0.5181, 0.012, 0.4413], ["Si", 0.7279, 0.218, 0.436], ["Si", 0.4672, 0.482, 0.4362], ["Si", 0.7534, 0.7823, 0.4377], ["Si", 0.1227, 0.3792, 0.388], ["Si", 0.3671, 0.1288, 0.4021], ["Si", 0.1204, 0.8768, 0.4008], ["Si", 0.3699, 0.6221, 0.3899], ["Si", 0.6189, 0.3718, 0.3969], ["Si", 0.8675, 0.1218, 0.3892], ["Si", 0.6169, 0.8805, 0.3917], ["Si", 0.8678, 0.6386, 0.3942], ["Si", 0.9972, 0.248, 0.3482], ["Si", 0.2484, 0.0005, 0.3541], ["Si", 0.0017, 0.755, 0.3508], ["Si", 0.2497, 0.4993, 0.3459], ["Si", 0.4943, 0.2457, 0.3521], ["Si", 0.745, 0.997, 0.3469], ["Si", 0.4984, 0.7492, 0.3489], ["Si", 0.7476, 0.4998, 0.3519], ["Si", 0.125, 0.125, 0.3056], ["Si", 0.375, 0.375, 0.3056], ["Si", 0.125, 0.625, 0.3056], ["Si", 0.375, 0.875, 0.3056], ["Si", 0.625, 0.125, 0.3056], ["Si", 0.875, 0.375, 0.3056], ["Si", 0.625, 0.625, 0.3056], ["Si", 0.875, 0.875, 0.3056], ["Si", 0.0, 0.0, 0.262], ["Si", 0.25, 0.25, 0.262], ["Si", 0.0, 0.5, 0.262], ["Si", 0.25, 0.75, 0.262], ["Si", 0.5, 0.0, 0.262], ["Si", 0.75, 0.25, 0.262], ["Si", 0.5, 0.5, 0.262], ["Si", 0.75, 0.75, 0.262], ["Si", 0.125, 0.375, 0.2183], ["Si", 0.375, 0.125, 0.2183], ["Si", 0.125, 0.875, 0.2183], ["Si", 0.375, 0.625, 0.2183], ["Si", 0.625, 0.375, 0.2183], ["Si", 0.875, 0.125, 0.2183], ["Si", 0.625, 0.875, 0.2183], ["Si", 0.875, 0.625, 0.2183], ["Si", 0.0, 0.25, 0.1746], ["Si", 0.25, 0.0, 0.1746], ["Si", 0.0, 0.75, 0.1746], ["Si", 0.25, 0.5, 0.1746], ["Si", 0.5, 0.25, 0.1746], ["Si", 0.75, 0.0, 0.1746], ["Si", 0.5, 0.75, 0.1746], ["Si", 0.75, 0.5, 0.1746], ["Si", 0.125, 0.125, 0.131], ["Si", 0.375, 0.375, 0.131], ["Si", 0.125, 0.625, 0.131], ["Si", 0.375, 0.875, 0.131], ["Si", 0.625, 0.125, 0.131], ["Si", 0.875, 0.375, 0.131], ["Si", 0.625, 0.625, 0.131], ["Si", 0.875, 0.875, 0.131], ["Si", 0.0011, 0.9982, 0.0846], ["Si", 0.255, 0.2491, 0.0881], ["Si", 0.9988, 0.5009, 0.0873], ["Si", 0.2524, 0.7493, 0.0863], ["Si", 0.5031, 0.9967, 0.0863], ["Si", 0.7574, 0.2452, 0.0869], ["Si", 0.4978, 0.4969, 0.0883], ["Si", 0.7556, 0.7493, 0.0867], ["Si", 0.1306, 0.3772, 0.0464], ["Si", 0.3826, 0.1296, 0.0434], ["Si", 0.1263, 0.8691, 0.0404], ["Si", 0.3775, 0.6211, 0.0431], ["Si", 0.6261, 0.3707, 0.0475], ["Si", 0.8839, 0.1292, 0.0381], ["Si", 0.6318, 0.8719, 0.042], ["Si", 0.8836, 0.6298, 0.0414], ["Si", 0.0408, 0.2436, 0.9973], ["Si", 0.2411, 0.0171, 0.003], ["Si", 0.0277, 0.7261, 0.9918], ["Si", 0.2331, 0.5116, 0.0005], ["Si", 0.5349, 0.2313, 0.9993], ["Si", 0.7388, 0.0135, 0.9974], ["Si", 0.5301, 0.7182, 0.0015], ["Si", 0.7359, 0.5102, 0.007], ["La", 0.3033, 0.2158, 0.924], ["La", 0.2155, 0.5342, 0.5248], ["O", 0.2779, 0.3348, 0.5888], ["O", 0.5181, 0.5448, 0.4799], ["O", 0.3008, 0.3218, 0.8599], ["O", 0.3869, 0.9785, 0.5948], ["O", 0.9985, 0.1553, 0.8027], ["O", 0.4224, 0.7499, 0.6765], ["O", 0.4738, 0.76, 0.9558], ["O", 0.5815, 0.9882, 0.7647], ["La", 0.5243, 0.9404, 0.6859], ["Sc", 0.4353, 0.9062, 0.9164], ["O", 0.0471, 0.6539, 0.8074], ["Sc", 0.1713, 0.2102, 0.8301], ["O", 0.4475, 0.2655, 0.7352], ["O", 0.6484, 0.1219, 0.6917], ["Sc", 0.911, 0.6307, 0.7644], ["O", 0.2869, 0.4442, 0.9582], ["O", 0.7998, 0.2538, 0.4804], ["O", 0.4671, 0.4541, 0.6671], ["O", 0.1245, 0.6103, 0.4516], ["La", 0.2412, 0.7767, 0.7254], ["O", 0.9432, 0.9022, 0.8625], ["O", 0.057, 0.3635, 0.8463], ["O", 0.7171, 0.3373, 0.6584], ["O", 0.9558, 0.487, 0.6368], ["O", 0.111, 0.0674, 0.7327], ["Sc", 0.9588, 0.5952, 0.5837], ["O", 0.1885, 0.3075, 0.7615], ["O", 0.6332, 0.6117, 0.9876], ["O", 0.4814, 0.941, 0.486], ["La", 0.0427, 0.911, 0.5875], ["O", 0.1695, 0.5708, 0.8857], ["O", 0.8722, 0.4963, 0.882], ["O", 0.3914, 0.6108, 0.5572], ["O", 0.1364, 0.1234, 0.9862], ["O", 0.1551, 0.1046, 0.8816], ["La", 0.4899, 0.421, 0.5908], ["O", 0.4345, 0.0775, 0.8882], ["O", 0.6066, 0.9064, 0.8815], ["Sc", 0.8402, 0.8673, 0.6797], ["Sc", 0.3248, 0.1557, 0.6122], ["O", 0.6319, 0.1094, 0.4538], ["O", 0.312, 0.5712, 0.7448], ["O", 0.2716, 0.1757, 0.6726], ["O", 0.7734, 0.7133, 0.8063], ["Sc", 0.8146, 0.0767, 0.5206], ["O", 0.7015, 0.9162, 0.6332], ["O", 0.982, 0.0752, 0.481], ["La", 0.3885, 0.5842, 0.9067], ["O", 0.2027, 0.8578, 0.8], ["O", 0.416, 0.5403, 0.8375], ["O", 0.9477, 0.4443, 0.4676], ["Sc", 0.7471, 0.8021, 0.5827], ["O", 0.7864, 0.4352, 0.9665], ["O", 0.8056, 0.6399, 0.5554], ["Sc", 0.3021, 0.1415, 0.7387], ["O", 0.6514, 0.4055, 0.5506], ["Sc", 0.7124, 0.1197, 0.753], ["La", 0.0029, 0.9462, 0.7872], ["La", 0.3125, 0.7511, 0.6149], ["O", 0.1417, 0.1009, 0.6028], ["O", 0.7827, 0.9699, 0.9498], ["La", 0.4079, 0.9358, 0.8118], ["O", 0.3547, 0.3916, 0.4541], ["O", 0.1186, 0.6896, 0.5684], ["O", 0.0235, 0.5037, 0.727], ["La", 0.7515, 0.1367, 0.6234], ["O", 0.1658, 0.278, 0.4829], ["O", 0.353, 0.9616, 0.7315], ["Sc", 0.5173, 0.9775, 0.5507], ["Sc", 0.7123, 0.4718, 0.9091], ["O", 0.9073, 0.7478, 0.6289], ["O", 0.8237, 0.9699, 0.7459], ["O", 0.6246, 0.6216, 0.8872], ["O", 0.6664, 0.1832, 0.8119], ["O", 0.5265, 0.7441, 0.781], ["Sc", 0.0068, 0.6271, 0.6767], ["La", 0.1235, 0.7715, 0.8686], ["O", 0.502, 0.2794, 0.9517], ["Sc", 0.1081, 0.0608, 0.6687], ["La", 0.0596, 0.3028, 0.6047], ["La", 0.5678, 0.5981, 0.7163], ["O", 0.5022, 0.2151, 0.6229], ["O", 0.676, 0.7243, 0.477], ["La", 0.7409, 0.5044, 0.5016], ["O", 0.9157, 0.1948, 0.5558], ["O", 0.569, 0.8039, 0.5572], ["La", 0.6404, 0.1354, 0.8965], ["O", 0.0332, 0.2984, 0.9486], ["O", 0.6794, 0.7936, 0.708], ["Sc", 0.5487, 0.2827, 0.681], ["O", 0.0262, 0.443, 0.5477], ["O", 0.8534, 0.8894, 0.4541], ["O", 0.3064, 0.9805, 0.9583], ["O", 0.6062, 0.4795, 0.7804], ["Sc", 0.6872, 0.8411, 0.7691], ["O", 0.0101, 0.2551, 0.6771], ["O", 0.7928, 0.5606, 0.715], ["O", 0.1688, 0.8853, 0.6533], ["Sc", 0.0246, 0.2334, 0.743], ["La", 0.8392, 0.3131, 0.8276], ["Sc", 0.4891, 0.7173, 0.5061], ["La", 0.2562, 0.433, 0.6967], ["Sc", 0.037, 0.4446, 0.9018], ["O", 0.9323, 0.0077, 0.6493], ["La", 0.772, 0.7904, 0.8921], ["O", 0.6606, 0.0837, 0.5549], ["O", 0.6301, 0.1166, 0.9861], ["O", 0.9869, 0.7757, 0.945], ["Sc", 0.8575, 0.401, 0.6929], ["Sc", 0.5838, 0.6131, 0.8213], ["O", 0.3247, 0.1289, 0.8022], ["La", 0.9793, 0.0608, 0.916], ["O", 0.9724, 0.7655, 0.7222], ["O", 0.6359, 0.3505, 0.8722], ["O", 0.3088, 0.7275, 0.4822], ["O", 0.8561, 0.9219, 0.5537], ["La", 0.4853, 0.3163, 0.8114], ["O", 0.1854, 0.6215, 0.6638], ["O", 0.1294, 0.6138, 0.9839], ["O", 0.8405, 0.2798, 0.7465], ["La", 0.203, 0.5038, 0.809], ["O", 0.8438, 0.1829, 0.8863], ["O", 0.339, 0.7969, 0.8798], ["Sc", 0.9862, 0.282, 0.5003]]}, "definitions": "The barrier for holes is the channel's valence edge less the insulator's, and that for electrons is the insulator's conduction edge less the channel's. By our own rule, the glass's valence edge passes over one filled level for every 20 anions, which in oxides usually puts it 0.2 to 0.7 eV under the highest, and with nitrogen can put it further. Its conduction edge passes over up to as many empty levels that are spread over fewer than ten atoms.", "run_times": ["r²SCAN and HSE06 on the channel's crystal in our DFT code (8 atoms): 26 s on 16 vCPUs (Intel Xeon).", "melt, quench and vibrations of the glass with PET-MAD, 6 runs (100 atoms): 2,043 to 2,118 s each on 4 vCPUs (AMD EPYC).", "r²SCAN relaxation of the glass in our DFT code, 6 runs (100 atoms): 109 to 695 s each on 16 vCPUs (AMD EPYC, Intel Xeon).", "levels of the glass in our DFT code, once with HSE06 and twice with dielectric-dependent PBE0, 6 runs (100 atoms): 292 to 590 s each on 16 vCPUs (AMD EPYC, Intel Xeon).", "melt and quench of the insulator on the channel with PET-MAD, 10 runs (214 atoms): 455 to 1,209 s each on 16 vCPUs (AMD EPYC, Intel Xeon).", "r²SCAN relaxation of the stack in our DFT code, 10 runs (214 atoms): 122 to 352 s each on 16 vCPUs (AMD EPYC, Intel Xeon)."]}